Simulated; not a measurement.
{"formula": "NiHf2S4", "space_group": "C2/m", "property": "magnetic ground state among collinear orders", "method": {"name": "r²SCAN", "program": "dft", "known_error": "On metals of V to Ni other than oxides and halides in our tests, it told rightly whether a magnet has a net moment or is an antiferromagnet in 82 of 96, made strong magnets' net moments 14% too large on average, and gave moments to 13 of 22 that have no magnetic order. Its competing phases and elements may have used any of our builds. Put on one zero, their energies agreed within 0.13 meV per atom in nine of ten, but about one magnetic run in fifty ended in another state."}, "notes": ["The moments are spins alone, and a site's is that within a sphere whose radius is about 0.4 of its atom's shortest bond.", "A label such as S2 counts that element's sites, in the structure's order.", "The values with spin–orbit coupling rest on a further run, with no atom moved and the spins started along c. All the others leave it out.", "Plain r²SCAN's moments in the antiferromagnetic metals that we tested were about right where the measured ones are large, but 1 to 2 μB too high where those are about 2 μB or less. Plain r²SCAN also gives moments, small or large, to many metals that have no magnetic order.", "Without a U, r²SCAN can turn an insulating sulfide or selenide with moments into a metal, as r²SCAN did GaV₄S₈ in our tests, though most such metals had no gap in HSE06 either."], "caution": "Some of these results are doubtful; see the notes after them.", "structure": {"cell": {"a": 13.032, "b": 3.552, "c": 6.149, "beta": 117.52}, "sites": [["Ni", "2a", 0, 0, 0], ["Hf", "4i", 0.2581, 0, 0.2557], ["S", "4i", 0.1173, 0, 0.7964], ["S", "4i", 0.3796, 0, 0.7177]], "relaxed_in": "r²SCAN", "starting_structure": "a calculated one from the Alexandria database"}, "values": {"magnetic_order": "antiferromagnetic", "kind_of_order_is_decided_in_this_method": true, "net_moment_μB_per_formula_unit": 0.0, "site_moments_μB": {"Ni": [0.62, -0.62], "Hf": [0.03, -0.03], "S2": [0.03, -0.03]}, "with_spin_orbit": {"sizes_of_spin_moments_μB": {"Ni": 0.63}}, "without_it_on_the_same_k_points": {"sizes_of_spin_moments_μB": {"Ni": 0.63}}, "list_of_orders": [{"order": "the ground state's order (spins opposed in none of the Ni–Ni pairs at 3.56 Å, all at 6.15 Å and all at 6.74 Å)", "energy_meV_per_magnetic_atom": -15.0}, {"order": "parallel spins", "energy_meV_per_magnetic_atom": 0}, {"order": "spins opposed in half of the Ni–Ni pairs at 3.56 Å, none at 6.15 Å and 1/4 at 6.74 Å", "energy_meV_per_magnetic_atom": 7.9}, {"order": "spins opposed in none of the Ni–Ni pairs at 3.56 Å, all at 6.15 Å and none at 6.74 Å (0.5 μB on Ni)", "energy_meV_per_magnetic_atom": 14.9}, {"order": "spins opposed in all of the Ni–Ni pairs at 3.56 Å, all at 6.15 Å and half at 6.74 Å (0.5 μB on Ni)", "energy_meV_per_magnetic_atom": 15.8}]}, "ground_state": {"method": "r²SCAN", "program": "dft", "energy_above_hull_meV_per_atom": 106}, "notes_on_the_results": {"notes": ["By their coarse meshes of k-points, the list's energies can be several meV off.", "Another structure of this formula, one built by analogy with a form of NiZr₂S₄, in space group Cm, lies 93 meV per atom below the crystal.", "Spins are parallel out to 3.55 Å, and opposed in all of the Ni–Ni pairs at 6.15 Å and in all at 6.75 Å.", "This is the lowest state found from eight collinear starts. The list's distances and energies, per Ni, are from rougher runs with fewer k-points, on the structure relaxed from parallel spins. With the two compared states relaxed and with the full k-points, this state lies 15.1 meV per Ni below parallel spins. The list leaves out further states, from +17.2 up."]}}